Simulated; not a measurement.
{"formula": "Mn2Hg5", "space_group": "P4/mbm", "property": "plasma frequency and Fermi velocity", "method": {"name": "r²SCAN", "program": "The DFT code and BoltzTraP2 26.3.1", "known_error": "In our tests on 28 metals, its plasma frequencies missed the measured ones by 13% in the median and were mostly too high, most of all in the magnets Fe and FeSn, at 1.7 and 2.6 times the measured."}, "notes": ["BoltzTraP2 interpolated the bands from 1631 irreducible k-points. The sums over the Fermi surface are at 300 K, without spin–orbit coupling. The plasma frequency is Drude's, unscreened. All electrons are taken to have one mean free path λ, which isn't calculated. Correlations that make electrons heavier are left out.", "These are the figures of the magnetic order that is given, and can change much with that order.", "The remaining notes are on the crystal's structure and ground state.", "r²SCAN can give a metal moments that are too large, or that the real one lacks, and can choose the wrong order."], "values": {"plasma_frequency_eV": 4.29, "rms_fermi_velocity_1e5_m_per_s": 6.36, "resistivity_times_mean_free_path_1e-16_ohm_m2": 18.3, "lowest_plasma_frequency_eV": 3.44, "highest_plasma_frequency_eV": 5.61, "resistivity_times_mean_free_path_along_best_axis_1e-16_ohm_m2": 11.5, "resistivity_times_mean_free_path_along_worst_axis_1e-16_ohm_m2": 25.8}, "structure": {"cell": {"a": 9.846, "c": 3.024}, "sites": [["Mn", "4g", 0.1798, 0.6798, 0], ["Hg", "2c", 0, 0.5, 0.5], ["Hg", "8j", 0.0638, 0.2038, 0.5]], "relaxed_in": "r²SCAN", "starting_structure": "a measured one from the Crystallography Open Database"}, "ground_state": {"method": "r²SCAN", "program": "dft", "energy_above_hull_meV_per_atom": 26, "magnetic_order": "antiferromagnetic"}, "notes_on_the_results": {"notes": ["The plasma frequency is 3.44 eV in the ab plane and 5.61 along c, with a root mean square of 4.29. On their own k-mesh, these sums have 0.36 states per eV and atom at the Fermi level.", "The resistivity times λ is 25.8 × 10⁻¹⁶ Ω m² in the ab plane and 11.5 along c, with a harmonic mean of 18.3."]}, "run_times": {"this_property": ["r²SCAN single point with band energies, 15 runs (28 atoms, 144 k-points, spin-polarised): from 62 s (bands at 24 k-points) to 14 min (bands at 320 k-points) on 16 vCPUs (Intel Xeon), summing to 1.8 h.", "BoltzTraP2, band interpolation and Boltzmann transport, 6 runs (28 atoms, 26 bands): from 4 s (24 irreducible k-points) to 41 s (1,631 irreducible k-points) on 4 vCPUs (AMD EPYC), summing to 78 s.", "Together these used 29 vCPU-hours."]}}